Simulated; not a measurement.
{"series": "Permittivity and gap: perovskite PbTiO₃, as a (hkl) film at 0% biaxial strain", "what_changes": "the film's plane", "about": "These values are gathered from the members' own records, and the series may have further members that aren't given here. A pair of members is compared in the methods that have both. The methods disagree on it if two put it in opposite orders, each by more than any stated margin, and it's otherwise too close to tell if one is within that margin. Signs are counted likewise. A percentage is null where the mean size is within the margin. Agreement between methods doesn't show that they're right.", "quantities": [{"quantity": "1000 over the static permittivity normal to the film", "methods_and_checks": ["DFT in VASP at 0 K, in small ordered cells, from structures that the learned potential PET-MAD proposed. Each functional has its own relaxations. A ferroelectric cell's permittivity is that of one frozen domain. So a dopant or strain that makes it more polar can lower it here, and yet raise it at room temperature, by bringing the Curie point nearer. No such permittivity has a check against measurements. Of the checks against measurements that bear on such cells, r²SCAN+rVV10 passed 2 and missed 3, as the members' records say."], "members": [{"member": "(001)", "note": "By formal charges, its ions' shifts give a polarisation in µC/cm² of 44.8 in r²SCAN+rVV10, 45.7 in PBEsol and 40.3 in the LDA. Its own record lists a doubt.", "r²SCAN+rVV10": 2.5, "PBEsol": 3.0, "LDA": 0.7}, {"member": "(110)", "note": "By formal charges, its ions' shifts give a polarisation in µC/cm² of 53.2 in r²SCAN+rVV10, 53.2 in PBEsol and 46.4 in the LDA. Its own record lists a doubt.", "r²SCAN+rVV10": 12.4, "PBEsol": 11.0, "LDA": 7.4}, {"member": "(111)", "note": "By formal charges, its ions' shifts give a polarisation in µC/cm² of 49.5 in r²SCAN+rVV10, 49.9 in PBEsol and 44.6 in the LDA. Its own record lists a doubt.", "r²SCAN+rVV10": 5.5, "PBEsol": 4.5, "LDA": 4.5}], "agreement": {"margin": 0.3, "all methods": {"on_each_member's_sign": {"agree": 3, "disagree": 0}, "on_each_pair's_order": {"agree": 3, "disagree": 0}}, "PBEsol against r²SCAN+rVV10": {"on_each_member's_sign": {"agree": 3, "disagree": 0}, "on_each_pair's_order": {"agree": 3, "disagree": 0}, "mean_difference": -0.633, "mean_absolute_difference_as_percent_of_the_mean_size": 14.2, "mean_absolute_difference_in_changes_between_members_as_percent_of_their_mean_size": 19.2}, "LDA against r²SCAN+rVV10": {"on_each_member's_sign": {"agree": 3, "disagree": 0}, "on_each_pair's_order": {"agree": 3, "disagree": 0}, "mean_difference": -2.6, "mean_absolute_difference_as_percent_of_the_mean_size": 38.2, "mean_absolute_difference_in_changes_between_members_as_percent_of_their_mean_size": 40.4}}}, {"quantity": "1000 over the mean static permittivity", "methods_and_checks": ["DFT in VASP at 0 K, in small ordered cells, from structures that the learned potential PET-MAD proposed. Each functional has its own relaxations. A ferroelectric cell's permittivity is that of one frozen domain. So a dopant or strain that makes it more polar can lower it here, and yet raise it at room temperature, by bringing the Curie point nearer. No such permittivity has a check against measurements. Of the checks against measurements that bear on such cells, r²SCAN+rVV10 passed 2 and missed 3, as the members' records say."], "members": [{"member": "(001)", "note": "By formal charges, its ions' shifts give a polarisation in µC/cm² of 44.8 in r²SCAN+rVV10, 45.7 in PBEsol and 40.3 in the LDA. Its own record lists a doubt.", "r²SCAN+rVV10": 3.0, "PBEsol": 3.5, "LDA": 1.5}, {"member": "(110)", "note": "By formal charges, its ions' shifts give a polarisation in µC/cm² of 53.2 in r²SCAN+rVV10, 53.2 in PBEsol and 46.4 in the LDA. Its own record lists a doubt.", "r²SCAN+rVV10": 5.4, "PBEsol": 7.1, "LDA": 3.8}, {"member": "(111)", "note": "By formal charges, its ions' shifts give a polarisation in µC/cm² of 49.5 in r²SCAN+rVV10, 49.9 in PBEsol and 44.6 in the LDA. Its own record lists a doubt.", "r²SCAN+rVV10": 4.1, "PBEsol": 3.5, "LDA": 3.1}], "agreement": {"margin": 0.3, "all methods": {"on_each_member's_sign": {"agree": 3, "disagree": 0}, "on_each_pair's_order": {"agree": 2, "disagree": 0, "too_close_to_tell": 1}}, "PBEsol against r²SCAN+rVV10": {"on_each_member's_sign": {"agree": 3, "disagree": 0}, "on_each_pair's_order": {"agree": 2, "disagree": 0, "too_close_to_tell": 1}, "mean_difference": 0.533, "mean_absolute_difference_as_percent_of_the_mean_size": 22.4, "mean_absolute_difference_in_changes_between_members_as_percent_of_their_mean_size": 95.8}, "LDA against r²SCAN+rVV10": {"on_each_member's_sign": {"agree": 3, "disagree": 0}, "on_each_pair's_order": {"agree": 3, "disagree": 0}, "mean_difference": -1.37, "mean_absolute_difference_as_percent_of_the_mean_size": 32.8, "mean_absolute_difference_in_changes_between_members_as_percent_of_their_mean_size": 25.0}}}, {"quantity": "the permittivity between fields of ±1 MV/cm normal to the film", "methods_and_checks": ["DFT in VASP at 0 K, in small ordered cells, from structures that the learned potential PET-MAD proposed. Each functional has its own relaxations. Of the checks against measurements that bear on such cells, r²SCAN+rVV10 passed none and missed 1, as the members' records say."], "members": [{"member": "(001)", "note": "Its own record lists a doubt.", "r²SCAN+rVV10": 297.0, "PBEsol": 267.0, "LDA": 429.0}, {"member": "(110)", "note": "Its own record lists a doubt.", "r²SCAN+rVV10": 82.5, "PBEsol": 92.1, "LDA": 142.0}, {"member": "(111)", "note": "Its own record lists a doubt.", "r²SCAN+rVV10": 187.0, "PBEsol": 208.0, "LDA": 280.0}], "agreement": {"margin": 8.0, "all methods": {"on_each_member's_sign": {"agree": 3, "disagree": 0}, "on_each_pair's_order": {"agree": 3, "disagree": 0}}, "PBEsol against r²SCAN+rVV10": {"on_each_member's_sign": {"agree": 3, "disagree": 0}, "on_each_pair's_order": {"agree": 3, "disagree": 0}, "mean_difference": 0.2, "mean_absolute_difference_as_percent_of_the_mean_size": 10.7, "mean_absolute_difference_in_changes_between_members_as_percent_of_their_mean_size": 23.8}, "LDA against r²SCAN+rVV10": {"on_each_member's_sign": {"agree": 3, "disagree": 0}, "on_each_pair's_order": {"agree": 3, "disagree": 0}, "mean_difference": 94.8, "mean_absolute_difference_as_percent_of_the_mean_size": 50.2, "mean_absolute_difference_in_changes_between_members_as_percent_of_their_mean_size": 33.8}}}, {"quantity": "the gap, in eV", "methods_and_checks": ["DFT in VASP at 0 K, in small ordered cells, from structures that the learned potential PET-MAD proposed. Each functional has its own relaxations, but for the hybrids and any G₀W₀, which are on the r²SCAN+rVV10 structures. Of the checks against measurements that bear on such cells, HSE06 passed 1 and missed none, as the members' records say."], "members": [{"member": "(001)", "note": "Its own record lists a doubt.", "r²SCAN+rVV10": 2.26, "PBEsol": 1.91, "LDA": 1.71, "HSE06": 3.12, "dielectric-dependent hybrid": 2.95}, {"member": "(110)", "note": "Its own record lists a doubt.", "r²SCAN+rVV10": 2.05, "PBEsol": 1.78, "LDA": 1.56, "HSE06": 2.95, "dielectric-dependent hybrid": 2.79}, {"member": "(111)", "note": "Its own record lists a doubt.", "r²SCAN+rVV10": 2.02, "PBEsol": 1.64, "LDA": 1.56, "HSE06": 2.91, "dielectric-dependent hybrid": 2.74}], "agreement": {"margin": 0.02, "all methods": {"on_each_member's_sign": {"agree": 3, "disagree": 0}, "on_each_pair's_order": {"agree": 2, "disagree": 0, "too_close_to_tell": 1}}, "PBEsol against r²SCAN+rVV10": {"on_each_member's_sign": {"agree": 3, "disagree": 0}, "on_each_pair's_order": {"agree": 3, "disagree": 0}, "mean_difference": -0.333, "mean_absolute_difference_as_percent_of_the_mean_size": 15.8, "mean_absolute_difference_in_changes_between_members_as_percent_of_their_mean_size": 45.8}, "LDA against r²SCAN+rVV10": {"on_each_member's_sign": {"agree": 3, "disagree": 0}, "on_each_pair's_order": {"agree": 2, "disagree": 0, "too_close_to_tell": 1}, "mean_difference": -0.5, "mean_absolute_difference_as_percent_of_the_mean_size": 23.7, "mean_absolute_difference_in_changes_between_members_as_percent_of_their_mean_size": 37.5}, "HSE06 against r²SCAN+rVV10": {"on_each_member's_sign": {"agree": 3, "disagree": 0}, "on_each_pair's_order": {"agree": 3, "disagree": 0}, "mean_difference": 0.883, "mean_absolute_difference_as_percent_of_the_mean_size": 41.9, "mean_absolute_difference_in_changes_between_members_as_percent_of_their_mean_size": 16.7}, "dielectric-dependent hybrid against r²SCAN+rVV10": {"on_each_member's_sign": {"agree": 3, "disagree": 0}, "on_each_pair's_order": {"agree": 3, "disagree": 0}, "mean_difference": 0.717, "mean_absolute_difference_as_percent_of_the_mean_size": 34.0, "mean_absolute_difference_in_changes_between_members_as_percent_of_their_mean_size": 20.8}}}]}